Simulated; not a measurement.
{"step": "HCl* + O* → OH* + Cl*", "covered_by": "O*, 10 in the cell, or 9.8 a nm²", "face": "Ru(0001)", "about": "Part of a network of reactions for the thermal atomic layer deposition of Ru on itself. The slab was cut from the crystal at rev-vdW-DF2's lattice (a = 2.711, c = 4.276 Å), and is 6.4 Å thick, with its lowest 50% of atoms held. In rev-vdW-DF2's tests of this slab with Cl, CO and an adatom, a finer k-mesh than the energies' moved an energy of adsorption by up to 0.01 eV (0.5%), a wider cell (where the site was the same) by 0.01 eV (0.6%), and more held layers by 0.07 eV (3.3%), where the percentages are of those energies' mean size.", "method": "Plane-wave PAW DFT in our DFT code. rev-vdW-DF2 made the structures and vibrations, from starts that learned potentials proposed, and r²SCAN+rVV10, optB88-vdW and RPBE are single points on those structures. optB88-vdW is close kin to rev-vdW-DF2, so their agreement shows little. RPBE has no dispersion, so it binds large fragments too weakly, to the slab and to each other. A star marks what is adsorbed. Energies are electronic, with no zero-point energy unless they say so. PET-MAD ran with D3 dispersion. The slab is Ru64, with its lowest 32 atoms held, in a cell of 1.02 nm² by 22.5 Å, with a dipole correction. Its k-mesh is 2×2 shifted for structures and 3×3 shifted for energies, which are extrapolated from a Gaussian smearing of 0.2 eV. Each energy had a search for lower electronic states. rev-vdW-DF2's also tested for a magnet, and the other methods have spin only where it found one. In a bond or a structure the slab's atoms are marked (s) and the layer's (l), and z is from the slab's highest atom under the layer alone. Atoms count as bonded within 1.22 times the sum of their covalent radii plus 0.1 Å, and hollows of different stacking aren't told apart. Wavenumbers are with the slab held still, so by the reduced mass the stretch of a bond to one of its atoms is too low, by up to about half where that atom is much the lighter. The layer is held still too, so the stretch of a heavy atom's bond to one of its light atoms can be several times too low. The layer's copies are spectators, and whatever the equation names is added to them. Every structure has that same count, which stay whole on the slab but are arranged anew, and its energy is taken against the layer alone, as its own search arranged it, which needn't be the lowest way. What is added can squeeze the spectators into the rest of a small cell, which can cost more than on a wide face at this coverage. Only a metal atom that is added, bare or in a complex, may bond to spectators, and not if one of its ligands is their like. Any other bond to one counts as another species, and so as another step. Whether such a layer would form, or last at a process's temperature, isn't tested here. Each reactant and product is at its lowest found, in a cell of its own with the whole layer.", "the_layer_alone_in_rev-vdW-DF2": {"copies_by_their_bonds": {"O to 3 Ru": 10}}, "search": "The learned potential PET-MAD began 18 scans and 40 guesses with the bonds half made, tried tops in 80 further arrangements of the spectators, and refined the lowest. DFT tried 3 of its lowest paths, and a lower one may exist. Moves between sites, of the spectators too, are taken to be faster than the step.", "known_errors": ["Against 15 barriers of small molecules on Ru, Rh, Ir and NiAl, derived from measurements (three are those of functionals that match molecular beams, one of them RPBE), the mean absolute error was 0.41 eV (46% of the mean size) in rev-vdW-DF2, 0.50 (55%) in r²SCAN+rVV10, 0.35 (39%) in optB88-vdW and 0.16 (18%) in RPBE. On average rev-vdW-DF2 put the 7 from the gas 0.56 eV (77%) too low, the 5 splittings on the surface 0.29 eV (31%) too low and the 3 recombinations 0.28 eV (22%) too high. In rev-vdW-DF2, 29 differences between them of over 0.2 eV (0.87 on average) were 58% off, and 86% had the right sign. So rev-vdW-DF2 missed our pass mark (0.2 eV and 25%, with differences under 50% off and 85% right in sign). RPBE met it. Trends between faces are barely tested. No measured case had a halogen, a precursor or a large ligand, or was on Mo or a silicide.", "That check is of clean faces. Among spectators only two values were checked, water's binding among O on Ru and CO's barrier to burning among O on Rh (with 0.44 of a layer, against the measured 0.5), and the mean absolute error was 0.18 eV (20% of the mean size) in rev-vdW-DF2, 0.33 (37%) in r²SCAN+rVV10, 0.18 (21%) in optB88-vdW and 0.27 (30%) in RPBE. These are too few for a pass.", "A lower arrangement may exist. A fragment that is no step's reactant has seldom had such a start.", "Of 161 random states and tops on covered faces, a search twice as long from another seed found one lower by over 0.1 eV for 29 (18%), by 1.12 eV at most, and only a higher one for 25. It found one for 1 of the 2 that had none.", "In 14 random cases with no spin in the narrower cells, VASP's r²SCAN+rVV10 gave the saddles' heights over their two ends within 0.008 eV of this program's on average (1.0% of their mean size), and 0.04 eV at worst."], "outcome": "The top is a saddle that was converged on DFT's forces, with a negative curvature along its mode. DFT relaxations from its two sides gave the structures before and after it. Those could stop at 0.05 eV/Å, so either may be a shelf and no true minimum.", "top_above_the_reactants_eV": {"covered": {"rev-vdW-DF2": 0.09, "r²SCAN+rVV10": 0.06, "optB88-vdW": 0.08, "RPBE": 0.15, "range": "0.09 eV, of values near zero (0.03 eV without RPBE)"}}, "top_above_the_products_eV": {"covered": {"rev-vdW-DF2": 0.78, "r²SCAN+rVV10": 0.94, "optB88-vdW": 0.73, "RPBE": 0.68, "range": "0.26 eV, 33% of their mean size (0.21 eV without RPBE)"}, "clean": {"rev-vdW-DF2": 1.18, "r²SCAN+rVV10": 1.28, "optB88-vdW": 1.13, "RPBE": 1.08}}, "reaction_energy_eV": {"covered": {"rev-vdW-DF2": -0.69, "r²SCAN+rVV10": -0.88, "optB88-vdW": -0.65, "RPBE": -0.53, "range": "0.35 eV, 51% of their mean size (0.23 eV without RPBE)", "signs": "agree"}}, "rise_of_the_top_from_the_clean_face_eV": {"rev-vdW-DF2": 0.86, "r²SCAN+rVV10": 0.84, "optB88-vdW": 0.86, "RPBE": 0.99, "range": "0.15 eV, 17% of their mean size (0.02 eV without RPBE)", "signs": "agree"}, "rates": {"about": "By transition-state theory, at kT/h over the highest in free energy of the top and the two sides, with no tunnelling, diffusion or count of equivalent paths. Where two fragments meet, a constant is per site, and is to be multiplied by both coverages. The adsorbate's atoms vibrate harmonically on a rigid slab, with imaginary modes and those under 50 cm⁻¹ raised to that, which understates the entropy of what is loosely bound. They leave out the layer's own vibrations and the entropy of its arrangements.", "°C": [200, 300, 400], "forward": {"rev-vdW-DF2_zero_point_change_to_the_top_eV": -0.01, "rev-vdW-DF2_prefactor_over_the_top_at_300_°C_per_s": "5.5e+12", "log10_rate_constant_per_s": {"rev-vdW-DF2": [11.9, 12.1, 12.2], "r²SCAN+rVV10": [12.2, 12.3, 12.4], "optB88-vdW": [12.0, 12.1, 12.3], "RPBE": [11.3, 11.6, 11.8], "range": [0.9, 0.7, 0.6], "range_without_RPBE": [0.3, 0.2, 0.2]}}, "backward": {"rev-vdW-DF2_zero_point_change_to_the_top_eV": -0.07, "rev-vdW-DF2_prefactor_over_the_top_at_300_°C_per_s": "9.0e+12", "log10_rate_constant_per_s": {"rev-vdW-DF2": [5.4, 6.7, 7.7], "r²SCAN+rVV10": [3.7, 5.4, 6.5], "optB88-vdW": [6.0, 7.2, 8.1], "RPBE": [6.5, 7.6, 8.4], "range": [2.8, 2.2, 1.9], "range_without_RPBE": [2.3, 1.8, 1.6]}}}, "in_rev-vdW-DF2": {"apart": {"HCl*": "Cl to 1 Ru", "O*": "O to 3 Ru", "Cl*": "Cl to 3 Ru", "OH*": "O to 3 Ru"}, "along_the_path": {"before": {"eV_against_the_top_on_the_structures_mesh": -0.02, "parting_Cl1–H2_Å": 1.32, "forming_H2–O3_Å": 2.85, "bonded": "Cl to 1 Ru; O to 3 Ru"}, "top": {"eV_against_the_top_on_the_structures_mesh": 0.0, "parting_Cl1–H2_Å": 1.31, "forming_H2–O3_Å": 2.49, "bonded": "Cl to 1 Ru; O to 3 Ru"}, "after": {"eV_against_the_top_on_the_structures_mesh": -0.52, "parting_Cl1–H2_Å": 2.21, "forming_H2–O3_Å": 1.0, "bonded": "Cl to 1 Ru; O to 3 Ru"}}, "at_the_top": {"bonds_to_the_slab_Å": {"Cl1–Ru(s)": [2.54], "O3–Ru(s)": [2.03, 2.04, 2.04]}, "own_bonds_Å": {"Cl1–H2": 1.31}, "bader_charge_e": -0.66, "bader_charges_e": {"Cl1": -0.21, "H2": 0.34, "O3": -0.79}, "work_function_eV": {"the_layer_alone": 6.38, "with_it": 5.97}, "wavenumbers_cm-1": "217i 89 100 161 345 349 543 576 2653", "to_the_nearest_spectators_Å": ["H2–O(l) 2.36", "O3–O(l) 3.07", "Cl1–O(l) 3.29"], "structure_Å": "Cl1 0.00 0.00 2.42; H2 -0.53 1.19 2.58; O3 -2.67 1.52 1.35; Ru(s) 0.03 -0.04 -0.12; Ru(s) -3.96 2.26 -0.05; Ru(s) -2.69 0.06 -0.07; Ru(s) -1.43 2.26 -0.08; O(l) -0.04 3.01 1.16; O(l) -5.32 3.04 1.16; O(l) 2.62 -1.54 1.18"}}, "run_times": ["a search for a fragment's layers with the learned potential PET-MAD (82 atoms): 707 s on 16 vCPUs (AMD EPYC).", "anneals by molecular dynamics, and relaxations with a learned potential, and not DFT (74 atoms): 107 s on one shared H100.", "relaxations with a learned potential, and not DFT (74 atoms): 1 s on one shared H100.", "rev-vdW-DF2 relaxation of a slab in our DFT code, 4 runs (74 atoms): 36 to 42 s each on 16 vCPUs (AMD EPYC).", "rev-vdW-DF2 single point on a slab in our DFT code, with a search for lower electronic states, 3 runs (74 to 77 atoms): 18 to 241 s each on 16 vCPUs (AMD EPYC).", "a search for a fragment's poses with the learned potential PET-MAD (66 atoms): 140 s on 16 vCPUs (AMD EPYC).", "a search for a step's saddles with the learned potential PET-MAD, 2 runs (67 to 77 atoms): 1,039 to 1,409 s each on 16 vCPUs (AMD EPYC, Intel Xeon).", "a search for a fragment's poses among spectators with the learned potential PET-MAD (76 atoms): 243 s on 16 vCPUs (AMD EPYC).", "rev-vdW-DF2 search for a saddle and its ends in our DFT code, with the learned potential PET-MAD choosing the steps (77 atoms): 560 s on 16 vCPUs (AMD EPYC).", "r²SCAN+rVV10 single point on a slab in our DFT code, with a search for lower electronic states, 2 runs (74 to 77 atoms): 125 to 441 s each on 16 vCPUs (AMD EPYC, Intel Xeon).", "optB88-vdW single point on a slab in our DFT code, with a search for lower electronic states, 2 runs (74 to 77 atoms): 40 to 74 s each on 16 vCPUs (AMD EPYC, Intel Xeon).", "RPBE single point on a slab in our DFT code, with a search for lower electronic states, 2 runs (74 to 77 atoms): 33 to 88 s each on 16 vCPUs (AMD EPYC, Intel Xeon).", "rev-vdW-DF2 force constants of an adsorbate by finite differences in our DFT code (77 atoms): 238 s on 16 vCPUs (AMD EPYC)."]}